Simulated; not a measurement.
{"material": "CdI₂-type ZnBr₂ on GaSe, parallel", "series": ["One layer on GaSe, parallel, on a common lattice: the upper layer changes", "CdI₂-type ZnBr₂ on one layer, parallel, on a common lattice: the lower layer changes"], "method": "Plane-wave PAW DFT in VASP, with static nuclei and a dipole correction, for a free-standing stack. It's relaxed in r²SCAN+rVV10 at 480 eV and 12×12 k-points, and again in each of rev-vdW-DF2, optB86b-vdW and LDA, on that method's own lattice. The layers are strained to one lattice, at which their tensions cancel, so there is no moiré. HSE06-D3(BJ) gives single points on the r²SCAN+rVV10 structures, at 350 eV and 9×9 k-points. Levels are generalised Kohn–Sham ones, on the mesh and the lines of symmetry, or for HSE06 on its mesh and at the main method's edges and valleys. Spin–orbit coupling is left out unless it's named, and starts with spin were tried in r²SCAN+rVV10. Each layer's type of structure is assumed, and it may never have been made in that form. The whole upper layer is shifted along the cell's long diagonal, and at each shift only its mean place in the plane is held. Each stacking keeps its symmetry, which in the hollows is threefold. Barriers and stresses are read from a Fourier series through those energies and slopes. Real bilayers switch by moving their walls, so the barrier gives no coercive field. The FFT grids are set by hand, so that compared runs share them, and VASP warns wherever one is under its accurate size.", "definitions": "In the eclipsed stacking the facing anions lie over each other, and the hollow ones are a third and two thirds of the cell's long diagonal from it. A stacking's letters are its planes' sites from the bottom, with capitals for the anions and a space between layers. Two layers are parallel if the sites run the same way from the first plane of each to its second. The binding energy is against the layers alone on the same lattice, per area of one interface, and a spacing is between the facing planes of atoms. The potential's step is the electrostatic potential in the vacuum above less that below, and so is positive where the dipole points up. An electron's vacuum level is that much higher below than above. The polarisation is the dipole per area, which is ε₀ times the step. The moved electrons are those that cross the middle of a gap as the layers are put together.", "known_errors": ["Against measurements, r²SCAN+rVV10's mean absolute error, as a share of their mean, is 16% for the steps of BN's and four dichalcogenides' parallel stacks of 2 to 6 layers (chiefly Wang et al., arXiv:2108.07659, and Cao et al., arXiv:2407.20303; 14 values, mostly too low; 18% in changes between like cases, with 13 of 16 the right way; mark met); 2.8% for a BN bilayer's steps up to 1.7 GPa (arXiv:2609.30491; 5 values, mostly too high; 13% in changes between like cases, with 10 of 10 the right way; mark met); 6% for the splittings at K between the layers of WSe₂ (2 values; 36% in changes between like cases, with 1 of 1 the right way; mark met); 7% for bilayers' shear modes (10 values, mostly too low; 29% in changes between like cases, with 4 of 4 the right way; mark met); 6% for their breathing modes (7 values, mostly too low; 48% in changes between like cases, with 5 of 5 the right way; mark met); 51% for a shear wall's width in WS₂ (Weston et al., arXiv:1911.12664, who don't define it; 1 value, too high; mark missed); 0.3% for hexagonal layers' lattice constants, against their bulk crystals' (11 values, mostly too high; 2.2% in changes between like cases, with 53 of 53 the right way; mark met); 1.6% for the distances between layers' middles, against their bulk crystals' (13 values, mostly too high; 3.4% in changes between like cases, with 67 of 67 the right way; mark met). The marks are our own, and were set beforehand.", "Barriers and binding energies weren't checked against measurements. In an early sample of these bilayers, the bridge's energy differs from the RPA's by 6% (40 cases, and 30% at worst) in r²SCAN+rVV10, and by 77% (40 cases, mostly above, and 124% at worst) in HSE06-D3(BJ). Neither the RPA nor HSE06-D3(BJ) has its own spacings, on which that energy depends steeply.", "The LDA has no long-range dispersion. Its binding energies in an early sample of bilayers differ from r²SCAN+rVV10's by 34% (144 cases, mostly below, and 50% at worst).", "In an early sample, Quantum ESPRESSO differs from VASP by 7% (47 cases, mostly below, and at worst −9.9 against +1.9 mV) in the step, and 11% (56 cases, mostly below, and 18% at worst) in the bridge's energy. Each such percentage is the sum of the differences' sizes over the sum of the values'. A later case can differ by more than the sample's worst.", "A Janus layer's own step differs between the codes through Quantum ESPRESSO's potentials, which were made for PBE. In one MoSSe layer its step is 11% under VASP's with PseudoDojo's and 5% over with SG15's, while harder potentials move VASP's by under 2%.", "Band edges and gaps weren't checked against measurements. These methods' gaps, HSE06's included, are usually under a free layer's quasiparticle gap."], "doubts": ["Some of these results are doubtful; see the notes after them."], "layers_from_the_bottom": [{"layer": "GaSe", "structure": "of GaSe's type", "r²SCAN+rVV10": {"own_lattice_constant_A": 3.751, "strain_percent": -0.26, "size_of_its_own_step_V": 0.0}}, {"layer": "CdI₂-type ZnBr₂", "structure": "octahedral (T)", "r²SCAN+rVV10": {"own_lattice_constant_A": 3.724, "strain_percent": 0.46, "size_of_its_own_step_V": 0.0}}], "symmetry": "The two hollow stackings aren't related by symmetry, so they can differ in energy, and their dipoles needn't be opposite.", "lattice_constant_A": {"r²SCAN+rVV10": 3.741, "rev-vdW-DF2": 3.768, "optB86b-vdW": 3.758, "LDA": 3.686}, "binding_energy_in_the_lower_hollow_meV_per_A2": {"r²SCAN+rVV10": 13.62, "LDA": 8.12}, "stackings": {"first hollow": {"sites": "AbbA BcA", "spacing_A": {"r²SCAN+rVV10": 3.321, "rev-vdW-DF2": 3.252, "optB86b-vdW": 3.258, "LDA": 3.146}, "potential's_step_mV": {"r²SCAN+rVV10": 69.1, "rev-vdW-DF2": 63.8, "optB86b-vdW": 65.3, "LDA": 77.8, "HSE06-D3(BJ)": 65.0}, "upward_force_left_on_the_upper_layer_eV_per_A_per_cell": {"HSE06-D3(BJ)": -0.059}, "electrons_moved_up_1e12_per_cm2": {"r²SCAN+rVV10": [-1.63]}, "shear_mode_of_rigid_layers_per_cm": {"r²SCAN+rVV10": 12.9, "optB86b-vdW": 13.2, "LDA": 13.7}, "breathing_mode_of_rigid_layers_per_cm": {"r²SCAN+rVV10": 26.2, "rev-vdW-DF2": 26.8, "optB86b-vdW": 26.8, "LDA": 26.9}, "gap_eV": {"r²SCAN+rVV10": 2.441, "rev-vdW-DF2": 1.817, "rev-vdW-DF2 with spin–orbit coupling": 1.795, "optB86b-vdW": 1.907, "LDA": 2.021, "HSE06": 2.918}, "valence_and_conduction_edges_against_the_vacuum_above_eV": {"r²SCAN+rVV10": [-5.968, -3.527], "rev-vdW-DF2": [-5.915, -4.098], "rev-vdW-DF2 with spin–orbit coupling": [-5.887, -4.093], "optB86b-vdW": [-5.885, -3.978], "LDA": [-5.899, -3.878], "HSE06": [-6.236, -3.318]}, "their_places": {"r²SCAN+rVV10": ["0.21 of the way from Γ to K, with 96% and 4% on the layers from the bottom", "M, with 52% and 48% on the layers from the bottom"], "rev-vdW-DF2 with spin–orbit coupling": ["0.21 of the way from Γ to K, with 94% and 6% on the layers from the bottom", "Γ, with 74% and 26% on the layers from the bottom"], "HSE06": ["0.21 of the way from Γ to K, with 96% and 4% on the layers from the bottom", "M, with 69% and 31% on the layers from the bottom"]}}, "second hollow": {"sites": "AbbA CaB", "energy_over_the_first_hollow_meV_per_cell": {"r²SCAN+rVV10": 1.63, "rev-vdW-DF2": 1.14, "optB86b-vdW": 1.13, "LDA": 3.02, "HSE06-D3(BJ)": 0.62}, "spacing_A": {"r²SCAN+rVV10": 3.318, "rev-vdW-DF2": 3.245, "optB86b-vdW": 3.252, "LDA": 3.144}, "potential's_step_mV": {"r²SCAN+rVV10": 87.1, "rev-vdW-DF2": 95.3, "optB86b-vdW": 95.1, "LDA": 115.4, "HSE06-D3(BJ)": 80.3}, "upward_force_left_on_the_upper_layer_eV_per_A_per_cell": {"HSE06-D3(BJ)": -0.059}, "electrons_moved_up_1e12_per_cm2": {"r²SCAN+rVV10": [-2.27]}, "shear_mode_of_rigid_layers_per_cm": {"r²SCAN+rVV10": 12.8, "optB86b-vdW": 13.1, "LDA": 13.4}, "breathing_mode_of_rigid_layers_per_cm": {"r²SCAN+rVV10": 25.6, "rev-vdW-DF2": 26.2, "optB86b-vdW": 26.2, "LDA": 25.9}, "gap_eV": {"r²SCAN+rVV10": 2.464, "rev-vdW-DF2": 1.808, "rev-vdW-DF2 with spin–orbit coupling": 1.786, "optB86b-vdW": 1.899, "LDA": 2.033, "HSE06": 2.924}, "valence_and_conduction_edges_against_the_vacuum_above_eV": {"r²SCAN+rVV10": [-5.951, -3.487], "rev-vdW-DF2": [-5.883, -4.075], "rev-vdW-DF2 with spin–orbit coupling": [-5.856, -4.07], "optB86b-vdW": [-5.855, -3.956], "LDA": [-5.863, -3.83], "HSE06": [-6.22, -3.296]}, "their_places": {"r²SCAN+rVV10": ["0.21 of the way from Γ to K, with 96% and 4% on the layers from the bottom", "M, with 42% and 58% on the layers from the bottom"], "rev-vdW-DF2 with spin–orbit coupling": ["0.21 of the way from Γ to K, with 94% and 6% on the layers from the bottom", "Γ, with 74% and 26% on the layers from the bottom"], "HSE06": ["0.21 of the way from Γ to K, with 96% and 4% on the layers from the bottom", "Γ, with 83% and 17% on the layers from the bottom"]}}, "bridge": {"sites": "midway between the hollows", "energy_over_the_first_hollow_meV_per_cell": {"r²SCAN+rVV10": 12.57, "LDA": 12.93, "HSE06-D3(BJ)": 16.17}, "spacing_A": {"r²SCAN+rVV10": 3.422, "LDA": 3.262}, "potential's_step_mV": {"r²SCAN+rVV10": 66.8, "LDA": 85.3, "HSE06-D3(BJ)": 62.7}, "upward_force_left_on_the_upper_layer_eV_per_A_per_cell": {"HSE06-D3(BJ)": -0.058}}, "eclipsed": {"sites": "AbbA AbC", "energy_over_the_first_hollow_meV_per_cell": {"r²SCAN+rVV10": 58.51, "LDA": 48.51, "HSE06-D3(BJ)": 80.96}, "spacing_A": {"r²SCAN+rVV10": 3.914, "rev-vdW-DF2": 3.843, "optB86b-vdW": 3.825, "LDA": 3.791}, "potential's_step_mV": {"r²SCAN+rVV10": 24.7, "rev-vdW-DF2": 25.8, "optB86b-vdW": 32.5, "LDA": 30.5, "HSE06-D3(BJ)": 27.1}, "upward_force_left_on_the_upper_layer_eV_per_A_per_cell": {"HSE06-D3(BJ)": -0.056}}}, "sliding_between_the_hollows": {"change_in_the_step_from_the_first_to_the_second_mV": {"r²SCAN+rVV10": 18.0, "rev-vdW-DF2": 31.5, "optB86b-vdW": 29.7, "LDA": 37.6, "HSE06-D3(BJ)": 15.3}, "half_the_change_in_polarisation_pC_per_m": {"r²SCAN+rVV10": 0.08, "rev-vdW-DF2": 0.14, "optB86b-vdW": 0.132, "LDA": 0.166, "HSE06-D3(BJ)": 0.068}, "methods_agree_on_that_change's_sign": "yes", "methods_agree_on_the_lower_hollow": "yes", "barrier_from_the_lower_hollow_meV_per_cell": {"r²SCAN+rVV10": 12.62, "LDA": 13.03}, "barrier_from_the_lower_hollow_meV_per_A2": {"r²SCAN+rVV10": 1.042, "LDA": 1.107}, "barrier_from_the_higher_hollow_meV_per_cell": {"r²SCAN+rVV10": 10.99, "LDA": 10.01}, "largest_shear_stress_out_of_the_lower_hollow_MPa": {"r²SCAN+rVV10": 236.0, "LDA": 246.0}}, "r²SCAN+rVV10_along_the_long_diagonal": {"shift_from_the_eclipsed_stacking_A": [0.0, 1.08, 2.16, 2.7, 3.24, 3.78, 4.32, 5.4], "energy_meV_per_cell": [58.51, 36.07, 0.0, 6.73, 12.57, 8.18, 1.63, 36.79], "spacing_A": [3.914, 3.647, 3.321, 3.375, 3.422, 3.378, 3.318, 3.651], "potential's_step_mV": [24.7, 45.6, 69.1, 66.7, 66.8, 77.4, 87.1, 48.4]}, "r²SCAN+rVV10_structure_in_the_first_hollow": {"cell_A": [[3.2398, -1.8705, 0.0], [3.2398, 1.8705, 0.0], [0.0, 0.0, 25.0]], "fractional_positions": {"Se": "0.0000 0.0000 0.2798; 0.0000 0.0000 0.4705", "Ga": "0.3333 0.3333 0.3265; 0.3333 0.3333 0.4238", "Br": "0.3333 0.3333 0.6034; 0.0000 0.0000 0.7212", "Zn": "0.6667 0.6667 0.6623"}}, "notes_on_the_results": {"doubts": ["In r²SCAN+rVV10 a smooth curve misses the calculated energies or slopes by over 5% of the barrier, so what is read from that curve is rough. r²SCAN+rVV10's curve is instead drawn through its energies alone, since its forces can ripple across the FFT grid."]}, "run_times": ["r²SCAN+rVV10 relaxation in VASP, 10 runs (3 to 4 atoms): 126 to 543 s each on 8 vCPUs (AMD EPYC, Intel Xeon).", "r²SCAN+rVV10 relaxation in VASP, 10 runs (4 to 7 atoms): 359 to 1,436 s each on 16 vCPUs (AMD EPYC).", "r²SCAN+rVV10 single point and bands in VASP, 2 runs (7 atoms): 196 to 230 s each on 32 vCPUs (AMD EPYC, Intel Xeon).", "r²SCAN+rVV10 single points in VASP, 2 runs (7 atoms): 844 to 883 s each on 16 vCPUs (AMD EPYC, Intel Xeon).", "rev-vdW-DF2 relaxation in VASP, 13 runs (3 to 7 atoms): 70 to 416 s each on 8 vCPUs (AMD EPYC, Intel Xeon).", "rev-vdW-DF2 relaxation in VASP, 5 runs (7 atoms): 366 to 741 s each on 16 vCPUs (AMD EPYC).", "rev-vdW-DF2 single point and bands in VASP, 2 runs (7 atoms): 220 to 595 s each on 16 vCPUs (AMD EPYC, Intel Xeon).", "rev-vdW-DF2 single point and bands with spin–orbit coupling in VASP, 2 runs (7 atoms): 776 to 1,157 s each on 32 vCPUs (AMD EPYC, Intel Xeon).", "rev-vdW-DF2 single points in VASP, 2 runs (7 atoms): 516 to 774 s each on 8 vCPUs (AMD EPYC).", "optB86b-vdW relaxation in VASP, 13 runs (3 to 7 atoms): 56 to 530 s each on 8 vCPUs (AMD EPYC, Intel Xeon).", "optB86b-vdW relaxation in VASP, 5 runs (7 atoms): 251 to 657 s each on 16 vCPUs (AMD EPYC, Intel Xeon).", "optB86b-vdW single point and bands in VASP, 2 runs (7 atoms): 252 to 349 s each on 16 vCPUs (AMD EPYC).", "optB86b-vdW single points in VASP, 2 runs (7 atoms): 536 to 731 s each on 8 vCPUs (AMD EPYC).", "LDA relaxation in VASP, 13 runs (3 to 7 atoms): 45 to 267 s each on 8 vCPUs (AMD EPYC, Intel Xeon).", "LDA relaxation in VASP, 5 runs (7 atoms): 424 to 502 s each on 16 vCPUs (AMD EPYC, Intel Xeon).", "LDA single point and bands in VASP, 2 runs (7 atoms): 125 to 191 s each on 16 vCPUs (AMD EPYC).", "LDA single points in VASP, 2 runs (7 atoms): 478 to 488 s each on 8 vCPUs (AMD EPYC).", "HSE06-D3(BJ) single point in VASP, 4 runs (7 atoms): 2,038 to 3,310 s each on 32 vCPUs (AMD EPYC, Intel Xeon).", "r²SCAN+rVV10 single points with spin in VASP, 2 runs (7 atoms): 715 to 1,153 s each on 16 vCPUs (Intel Xeon).", "r²SCAN+rVV10 single points of the layers, together and alone, in VASP, 2 runs (7 atoms): 318 to 370 s each on 16 vCPUs (AMD EPYC).", "r²SCAN+rVV10 relaxation in VASP (7 atoms): 608 s on 32 vCPUs (AMD EPYC)."]}